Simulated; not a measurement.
{"material": "amorphous SiO₂/largely crystalline HfO₂ with an oxide layer of 50% Hg and 50% Sn", "family": "dipole layers between amorphous silica and largely crystalline hafnia", "design": {"dopant": "Hg", "codopant": "Sn", "share": 50}, "added_cations_1e14_per_cm2": {"Hg": 3.63, "Sn": 3.63}, "method": "Learned potentials made this structure. NEP89 quenched the two films, and PET-MAD relaxed them, and then, with every mass set to 25 u, melted the middle of the stack at 5000 K, held it at 3200 K for 4.5 ps, cooled it to 1400 K in 9 ps and then to 100 K, and relaxed it. r²SCAN at 500 eV (PAW, Γ point, dipole correction) then relaxed it for up to 12 steps, towards 0.12 eV/Å. Atoms tagged 0 stayed where the potentials put them, and those tagged 2 moved as one body. The undoped stacks' and crystalline oxides' values were calculated beforehand in the DFT code, with the same PAW files. A threshold shift is the vacuum step of a blank, which is the same stack with a layer of HfO₂, less this stack's.", "check_against_measurements": "This method missed its check: for six elements, differences between mean shifts were 0.32 V off, where 0.25 was allowed and predicting no change gives 0.44. That supports a large change's direction, and not its size. The other quantities are unchecked. No measured shift was compared for Hg. No measured shift was compared for Sn.", "limits": "There is no silicon channel, gate metal or fixed charge, and the layer was put at the interface by hand. The potentials have no explicit long-range electrostatics. PET-MAD's energies favour large dipoles more than r²SCAN's do, so it probably exaggerates differences between layers. The slab's free faces can set its gap. The melt's height is fixed by an assumed volume for each oxide, which the added thickness mostly repeats.", "note": "This is one small glass. Its step scatters from glass to glass by 0.6 to 1.2 V, depending on the layer, so only the mean of many is a prediction. A state's shares are as the DFT code divides it among the atoms, and another division would give other shares.", "zero_of_the_shifts": "The blank only adds HfO₂ to HfO₂, which should shift nothing, yet its vacuum step lies 0.26 ± 0.05 V from that of the stack with no layer, for an unknown cause. So the zero of these shifts is unsure by about that much, and those from the blank were mostly more negative than the measured ones.", "threshold_shift_of_all_cells_V": {"mean": -0.387, "standard_error": 0.074, "cells": 104, "mean_from_the_stack_with_no_layer": -0.126}, "r2SCAN": {"vacuum_step_hafnia_less_silica_eV": -0.673, "slab_gap_eV": 2.141, "highest_filled_state_shares": {"O": 0.85, "Si": 0.0, "Hf": 0.0, "Sn": 0.01, "Hg": 0.14}, "lowest_empty_state_shares": {"O": 0.53, "Si": 0.01, "Hf": 0.04, "Sn": 0.11, "Hg": 0.3}, "threshold_shift_V": -0.692, "largest_force_left_eV_per_angstrom": 0.093, "dopants": {"Hg": {"effective_coordination_number": 2.31, "oxygen_bond_angstrom": 2.094, "share_of_its_oxygens_on_Si": 0.0, "share_of_its_oxygens_on_Hf": 0.57}, "Sn": {"effective_coordination_number": 5.02, "oxygen_bond_angstrom": 2.04, "share_of_its_oxygens_on_Si": 0.26, "share_of_its_oxygens_on_Hf": 0.68}}, "Si_O_Si_bridges": 44, "oxygens_on_one_Si": 8, "O_O_bonds": 0}, "structure_from_the_learned_potentials": {"cell_angstrom": [10.5, 10.5, 29.0], "elements": "O O O O O Si Si O Si Si Si Si O O O O O O Si O O O Si O Si Si O Si Si O O O O O O Si O O O O Si O O O O Si Si Si O O O Si Si Si O O O O O O O Si O O O Si O O Si Si O O Hf O O O Hf Hf O O O O Hf O O Hf O O Hf O Hf O O O Hf O O O O O Hf Hf O O O O O O O Hf O O O O O O O Hf Hf Hf Hf O O O O O Hf O O Hf Hf O O Hf Hf O O Hf Hf O Hf Hf O O O O Sn Sn O Hg O O O O O Hg Hg O O Sn O Hg O Sn", "tags": "00011101110100101100001110110011101000110001010010101100001001111000111112211211212111211122221112222112222221121112112221112222221211211211122111111111111111111111", "positions_angstrom": [[0.65, 7.372, 8.577], [7.923, 1.244, 8.806], [8.606, 9.774, 5.793], [2.659, 3.088, 12.576], [3.358, 9.39, 9.727], [7.305, 7.186, 9.891], [7.054, 9.508, 6.235], [6.986, 5.939, 10.915], [8.126, 2.832, 9.181], [6.138, 4.52, 10.903], [3.577, 5.791, 7.168], [4.531, 8.512, 10.502], [9.646, 9.429, 8.1], [1.666, 3.479, 5.241], [6.519, 8.232, 16.192], [0.365, 2.667, 7.339], [10.098, 1.186, 12.096], [2.156, 5.247, 11.287], [6.63, 6.561, 6.971], [2.725, 1.775, 6.862], [2.504, 6.864, 6.568], [7.392, 6.573, 8.415], [2.699, 1.482, 12.524], [2.118, 0.652, 11.271], [6.867, 2.593, 13.052], [6.426, 0.661, 8.543], [5.611, 0.601, 9.961], [9.652, 2.716, 11.872], [10.016, 9.482, 6.532], [9.395, 3.806, 5.468], [9.321, 2.954, 10.28], [0.201, 3.859, 12.329], [6.006, 8.169, 9.883], [0.58, 0.2, 6.349], [6.74, 1.141, 12.281], [1.262, 1.297, 7.352], [8.175, 3.65, 7.781], [7.003, 2.709, 5.542], [6.818, 3.437, 9.922], [3.766, 7.114, 10.69], [0.353, 3.848, 6.192], [1.536, 0.612, 8.781], [5.041, 6.431, 7.259], [4.294, 1.26, 12.419], [3.737, 4.37, 6.422], [0.947, 8.925, 15.51], [5.783, 1.675, 5.851], [3.136, 2.977, 5.857], [8.421, 2.994, 12.899], [4.432, 2.27, 5.124], [1.83, 0.964, 13.795], [7.929, 3.869, 6.194], [3.31, 5.628, 10.208], [1.947, 10.174, 10.013], [6.676, 9.743, 7.808], [6.801, 7.912, 6.066], [5.627, 1.62, 7.485], [6.175, 0.134, 5.409], [2.304, 9.644, 16.032], [0.434, 5.36, 6.809], [0.163, 8.031, 6.116], [10.13, 8.437, 9.304], [0.645, 9.213, 10.337], [6.044, 3.824, 12.366], [0.988, 8.585, 13.903], [0.928, 6.899, 7.022], [2.892, 5.455, 8.599], [7.207, 5.324, 6.084], [5.437, 0.461, 11.593], [1.703, 4.395, 12.616], [4.631, 4.711, 10.377], [1.735, 5.107, 14.088], [10.118, 2.525, 18.451], [1.541, 0.144, 21.863], [10.285, 8.249, 23.873], [5.278, 3.416, 17.534], [10.126, 7.803, 18.382], [3.288, 1.561, 22.347], [4.992, 9.397, 11.806], [1.834, 5.798, 17.873], [6.79, 0.191, 23.818], [10.315, 1.253, 20.096], [10.286, 6.809, 22.35], [4.028, 1.078, 15.657], [6.76, 9.228, 19.934], [6.821, 2.427, 18.599], [5.037, 7.924, 22.06], [8.437, 3.681, 18.106], [1.562, 10.227, 19.73], [0.129, 7.838, 16.365], [5.038, 9.397, 23.448], [8.549, 5.396, 21.864], [3.288, 0.192, 23.82], [8.534, 7.922, 22.062], [3.353, 2.422, 18.517], [3.239, 1.261, 20.202], [6.828, 1.277, 20.268], [6.784, 8.25, 23.876], [5.037, 2.675, 22.056], [6.789, 5.44, 23.819], [5.038, 4.147, 23.447], [1.519, 5.003, 19.728], [3.563, 3.962, 19.768], [10.29, 5.44, 23.823], [3.288, 5.442, 23.821], [3.288, 8.252, 23.874], [8.549, 0.144, 21.864], [1.54, 5.394, 21.864], [10.29, 0.19, 23.821], [8.527, 10.351, 19.736], [0.109, 2.536, 16.375], [8.538, 2.673, 22.061], [8.496, 8.988, 18.146], [1.814, 0.922, 17.995], [0.061, 10.416, 15.408], [1.537, 7.922, 22.063], [10.125, 4.021, 19.938], [1.766, 1.119, 15.914], [3.286, 6.812, 22.349], [6.785, 6.811, 22.35], [1.538, 9.397, 23.449], [5.088, 1.14, 18.351], [5.19, 6.37, 18.186], [1.504, 3.282, 18.681], [5.042, 0.148, 21.863], [10.29, 3.0, 23.871], [8.538, 9.396, 23.449], [6.786, 3.001, 23.872], [1.54, 2.672, 22.06], [1.54, 4.146, 23.448], [4.978, 10.261, 19.798], [3.29, 3.0, 23.873], [6.815, 6.564, 20.218], [5.099, 5.248, 19.792], [6.787, 1.563, 22.348], [3.283, 9.2, 20.044], [10.235, 9.24, 19.935], [8.541, 4.146, 23.448], [3.298, 7.62, 18.326], [8.244, 5.557, 14.881], [6.786, 7.834, 18.406], [10.289, 1.559, 22.347], [5.039, 5.397, 21.862], [3.26, 6.485, 20.11], [1.541, 8.583, 18.424], [4.926, 8.885, 18.202], [10.401, 10.196, 13.328], [4.831, 2.94, 15.632], [4.488, 4.826, 15.043], [8.739, 7.359, 14.098], [6.7, 3.984, 19.913], [8.452, 6.478, 18.208], [10.436, 6.511, 20.041], [3.311, 7.099, 16.269], [8.429, 1.188, 18.217], [5.16, 9.827, 15.892], [5.746, 6.431, 15.523], [6.468, 2.486, 14.619], [2.83, 3.189, 16.324], [2.604, 5.294, 15.916], [8.753, 9.147, 13.164], [9.482, 4.089, 15.517], [8.8, 7.866, 10.092], [8.474, 5.15, 19.719]]}, "structure_after_r2SCAN": {"cell_angstrom": [10.5, 10.5, 29.0], "elements": "O O O O O Si Si O Si Si Si Si O O O O O O Si O O O Si O Si Si O Si Si O O O O O O Si O O O O Si O O O O Si Si Si O O O Si Si Si O O O O O O O Si O O O Si O O Si Si O O Hf O O O Hf Hf O O O O Hf O O Hf O O Hf O Hf O O O Hf O O O O O Hf Hf O O O O O O O Hf O O O O O O O Hf Hf Hf Hf O O O O O Hf O O Hf Hf O O Hf Hf O O Hf Hf O Hf Hf O O O O Sn Sn O Hg O O O O O Hg Hg O O Sn O Hg O Sn", "tags": "00011101110100101100001110110011101000110001010010101100001001111000111112211211212111211122221112222112222221121112112221112222221211211211122111111111111111111111", "positions_angstrom": [[0.65, 7.372, 8.577], [7.923, 1.244, 8.806], [8.606, 9.774, 5.793], [2.844, 3.178, 12.329], [3.4, 9.314, 9.616], [7.345, 7.176, 9.897], [7.054, 9.508, 6.235], [7.021, 5.919, 10.905], [8.119, 2.829, 9.151], [6.174, 4.501, 10.892], [3.577, 5.791, 7.168], [4.568, 8.504, 10.469], [9.646, 9.429, 8.1], [1.666, 3.479, 5.241], [6.649, 8.166, 15.653], [0.365, 2.667, 7.339], [10.169, 1.068, 11.728], [2.111, 5.305, 11.147], [6.63, 6.561, 6.971], [2.725, 1.775, 6.862], [2.504, 6.864, 6.568], [7.392, 6.573, 8.415], [2.836, 1.57, 12.342], [2.362, 0.684, 11.099], [7.022, 2.508, 12.966], [6.426, 0.661, 8.543], [5.598, 0.587, 9.936], [9.753, 2.618, 11.69], [10.016, 9.482, 6.532], [9.395, 3.806, 5.468], [9.36, 2.999, 10.159], [0.328, 3.704, 12.159], [6.071, 8.185, 9.909], [0.58, 0.2, 6.349], [6.853, 1.058, 12.197], [1.262, 1.297, 7.352], [8.175, 3.65, 7.781], [7.003, 2.709, 5.542], [6.807, 3.417, 9.884], [3.841, 7.096, 10.682], [0.353, 3.848, 6.192], [1.536, 0.612, 8.781], [5.041, 6.431, 7.259], [4.428, 1.32, 12.4], [3.737, 4.37, 6.422], [1.172, 8.836, 15.032], [5.783, 1.675, 5.851], [3.136, 2.977, 5.857], [8.58, 2.847, 12.785], [4.432, 2.27, 5.124], [1.833, 1.111, 13.498], [7.929, 3.869, 6.194], [3.35, 5.636, 10.178], [2.026, 10.144, 9.947], [6.676, 9.743, 7.808], [6.801, 7.912, 6.066], [5.627, 1.62, 7.485], [6.175, 0.134, 5.409], [2.517, 9.591, 15.516], [0.434, 5.36, 6.809], [0.163, 8.031, 6.116], [10.155, 8.448, 9.306], [0.701, 9.22, 10.329], [6.189, 3.763, 12.335], [1.161, 8.592, 13.396], [0.928, 6.899, 7.022], [2.892, 5.455, 8.599], [7.207, 5.324, 6.084], [5.496, 0.441, 11.565], [1.76, 4.376, 12.427], [4.653, 4.704, 10.406], [1.714, 5.106, 13.867], [10.297, 2.427, 17.998], [1.746, 0.016, 21.347], [10.49, 8.122, 23.357], [5.373, 3.428, 17.211], [10.345, 7.682, 17.864], [3.494, 1.433, 21.83], [4.964, 9.406, 11.782], [1.959, 5.74, 17.433], [6.995, 0.063, 23.302], [10.508, 1.122, 19.606], [10.492, 6.682, 21.834], [4.114, 1.071, 15.284], [6.968, 9.105, 19.401], [7.008, 2.325, 18.111], [5.242, 7.796, 21.543], [8.612, 3.589, 17.619], [1.743, 10.099, 19.246], [0.39, 7.684, 15.841], [5.243, 9.269, 22.932], [8.754, 5.268, 21.348], [3.493, 0.064, 23.303], [8.74, 7.794, 21.546], [3.519, 2.341, 18.098], [3.463, 1.126, 19.708], [7.018, 1.148, 19.745], [6.989, 8.122, 23.36], [5.242, 2.548, 21.54], [6.994, 5.312, 23.302], [5.243, 4.019, 22.931], [1.696, 4.895, 19.272], [3.712, 3.855, 19.364], [10.496, 5.313, 23.307], [3.493, 5.314, 23.305], [3.494, 8.124, 23.358], [8.754, 0.016, 21.348], [1.745, 5.266, 21.348], [10.495, 0.062, 23.305], [8.73, 10.226, 19.214], [0.254, 2.458, 15.945], [8.743, 2.545, 21.545], [8.713, 8.874, 17.599], [1.971, 0.826, 17.574], [0.208, 10.28, 15.044], [1.742, 7.794, 21.547], [10.289, 3.922, 19.458], [1.894, 1.075, 15.537], [3.491, 6.684, 21.832], [6.99, 6.683, 21.834], [1.743, 9.269, 22.933], [5.29, 1.064, 17.826], [5.366, 6.293, 17.689], [1.677, 3.186, 18.237], [5.248, 0.02, 21.347], [10.495, 2.872, 23.354], [8.743, 9.268, 22.932], [6.991, 2.873, 23.356], [1.746, 2.545, 21.543], [1.745, 4.018, 22.932], [5.193, 10.173, 19.277], [3.495, 2.872, 23.357], [7.015, 6.435, 19.682], [5.288, 5.101, 19.256], [6.992, 1.435, 21.832], [3.5, 9.085, 19.523], [10.42, 9.105, 19.425], [8.746, 4.018, 22.932], [3.514, 7.566, 17.895], [8.338, 5.443, 14.521], [6.997, 7.736, 17.87], [10.494, 1.432, 21.831], [5.244, 5.269, 21.346], [3.466, 6.372, 19.614], [1.738, 8.51, 17.914], [5.138, 8.822, 17.681], [10.416, 10.101, 12.992], [4.912, 2.925, 15.3], [4.56, 4.777, 14.629], [8.798, 7.269, 13.812], [6.903, 3.857, 19.447], [8.662, 6.369, 17.687], [10.629, 6.405, 19.542], [3.467, 7.064, 15.838], [8.622, 1.091, 17.728], [5.229, 9.773, 15.437], [5.788, 6.408, 15.026], [6.656, 2.409, 14.536], [2.94, 3.162, 15.945], [2.711, 5.268, 15.576], [8.762, 9.082, 12.91], [9.631, 4.051, 15.171], [8.841, 7.847, 10.087], [8.651, 5.055, 19.213]]}, "run_times": ["melt and quench of 2 cells with the learned potential PET-MAD, 64 runs (164 atoms): 2,399 to 5,592 s each on 4 vCPUs (AMD EPYC, Intel Xeon).", "r²SCAN relaxation, 123 runs (164 atoms): 128 to 1,615 s each on 16 vCPUs (AMD EPYC, Intel Xeon).", "HSE06 single point, 4 runs (164 atoms): 412 to 1,012 s each on 16 vCPUs (AMD EPYC, Intel Xeon)."]}